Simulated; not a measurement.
{"formula": "Ti5NbSb2", "space_group": "P-4m2", "property": "a calculation that gave no result", "of": {"calculation": "magnetocrystalline anisotropy", "settings": {"functional": "r2SCAN", "self-consistent": false}}, "method": {"name": "magnetocrystalline anisotropy, for the crystal as relaxed in r²SCAN", "program": "dft"}, "notes": ["The remaining notes are on the crystal's structure and ground state.", "r²SCAN can give a metal moments that are too large, or that the real one lacks, and can choose the wrong order."], "structure": {"cell": {"a": 5.242, "c": 5.225}, "sites": [["Ti", "1a", 0, 0, 0], ["Ti", "4k", 0.2476, 0.5, 0.2591], ["Nb", "1d", 0, 0, 0.5], ["Sb", "2g", 0, 0.5, 0.7568]], "relaxed_in": "r²SCAN", "starting_structure": "a calculated one from the Open Quantum Materials Database"}, "ground_state": {"method": "r²SCAN", "program": "dft", "energy_above_hull_meV_per_atom": 0, "magnetic_order": "ferromagnetic"}, "notes_on_the_results": {"notes": ["The anisotropy is not settled, since the spins' response to spin–orbit coupling could not be solved."]}, "run_times": {"this_calculation": ["r²SCAN single point with force-theorem magnetic anisotropy, stopped by an error (8 atoms, 250 k-points, spin-polarised): 38 s on 16 vCPUs (AMD EPYC)."]}}